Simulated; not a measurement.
{"formula": "Ni2Pt9Zn", "space_group": "P4/mmm", "property": "orbital make-up of the electronic states", "method": {"name": "r²SCAN, with Löwdin's projections of the states", "program": "our DFT code", "known_error": "In our tests on 61 crystals, our DFT code and VASP agreed within 0.05 eV on a centre and 1 point on a share nine times in ten, but another choice of orbitals often changes a share by 10 to 60% of itself, and typically moves a centre by 0.1 eV, or by 0.3 for an early metal's d and 0.7 for a metal's p."}, "notes": ["Our DFT code projects the states on free atoms' orbitals, made orthogonal by Löwdin's method, and our own script averages over energy, so counts and shares are approximate.", "A shell's centre is the mean energy of the middle 80% of its filled states, over all its element's atoms, and its marks are the means around their 10% and 90% points. Its count includes its share of the bonds, so a formally empty shell has one too.", "In our tests against measurement (in arXiv:1505.05245 and arXiv:2007.11150), r²SCAN put the d states of Zn and Cd 1.6 to 3.2 eV too high.", "Energies are from the Fermi level, and states are counted down to −12 eV, or −17 for Zn 3d. A shell may have gaps between its marks, so its centre is a mean and needn't be a level. Weight in a distant band can pull a mark far out, and the centre too.", "Densities of states are of both spins, and are converged to about 5%, except beside narrow peaks and in dips. Those at the Fermi level are averaged over about 0.1 eV, so beside a steep edge they take in its tail.", "The rest of the states lies in shells that aren't named, such as most elements' outer s, or in no orbital, as between the atoms. Most metals' empty p shells aren't projected on, so their neighbours' counts and shares take in part of that weight.", "These states are calculated without spin–orbit coupling, which would split Pt 5d.", "The remaining notes are on the crystal's structure and ground state.", "r²SCAN can give a metal moments that are too large, or that the real one lacks, and can choose the wrong order."], "values": {"filled_shells": {"Ni 3d": {"electrons_per_atom": 8.7, "centre_eV": -1.94, "lower_mark_eV": -4.1, "upper_mark_eV": -0.4}, "Pt 5d": {"electrons_per_atom": 9.0, "centre_eV": -3.56, "lower_mark_eV": -6.2, "upper_mark_eV": -1.0}, "Zn 3d": {"electrons_per_atom": 10.0, "centre_eV": -7.23, "lower_mark_eV": -7.6, "upper_mark_eV": -5.8}}, "states_at_the_fermi_level_per_eV_per_atom": 1.06, "mean_states_per_eV_per_atom_in_ranges_from_the_fermi_level": {"−1.5 to 0 eV": 1.29, "−0.3 to 0 eV": 1.03, "0 to 0.3 eV": 1.04, "0 to 1.5 eV": 0.54}, "shares_at_the_fermi_level_percent": {"Pt 5d": 65, "Ni 3d": 28, "the rest": 7}, "states_at_the_fermi_level_per_eV_per_atom_of_its_element": {"Ni 3d": 1.76, "Pt 5d": 0.91, "Zn 3d": 0.01}}, "structure": {"cell": {"a": 3.862, "c": 11.61}, "sites": [["Ni", "2g", 0, 0, 0.3359], ["Pt", "1c", 0.5, 0.5, 0], ["Pt", "2e", 0, 0.5, 0.5], ["Pt", "2h", 0.5, 0.5, 0.3342], ["Pt", "4i", 0, 0.5, 0.1695], ["Zn", "1a", 0, 0, 0]], "relaxed_in": "r²SCAN", "starting_structure": "a calculated one from the Alexandria database"}, "ground_state": {"method": "r²SCAN", "program": "our DFT code", "energy_above_hull_meV_per_atom": 13, "magnetic_order": "antiferromagnetic"}, "notes_on_the_results": {"notes": ["Within 1.5 eV of the Fermi level the density of states, per eV and atom and averaged over about 0.1 eV, is highest (1.59) at −1.45 eV. Within 1.5 eV of the Fermi level it is lowest (0.15) at the upper end of that range."]}, "run_times": {"this_property": ["Our DFT code, r²SCAN single point with density of states (24 atoms, 7×7×7 k-mesh, 13×13×13 k-mesh for the density of states, spin-polarised): 2.3 min on 16 vCPUs (AMD EPYC)."]}}